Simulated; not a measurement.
{"formula": "La3Mg2Au3Tl", "space_group": "Amm2", "property": "vacancy", "of": {"defect": "Au vacancy", "site": ["Au", "2a", 0, 0, 0.6084], "charge": 0}, "method": {"name": "r²SCAN supercell, relaxed in a fixed cell", "program": "dft", "known_error": "In 25 pure metals the vacancy's energy was 0.3 eV from the measured one on average and up to 1.1 eV off; no alloy or metallic compound was checked, and of magnetic compounds only two oxides, whose O vacancies were 0.3 and 0.9 eV too high."}, "notes": ["It is in a supercell of 54 atoms that repeats every 11.5 Å.", "Its cell was run without spin, so no moment was looked for.", "In the compound the chemical potential of Au is at most its element's, and wherever it is lower, the vacancy costs less by as much.", "An element's sites are numbered in the order in which the structure lists them.", "The values leave out spin–orbit coupling."], "structure": {"cell": {"a": 4.218, "b": 13.574, "c": 8.03}, "sites": [["La", "2a", 0, 0, 0], ["La", "4d", 0, 0.2027, 0.3698], ["Mg", "4e", 0.5, 0.1198, 0.6993], ["Au", "2a", 0, 0, 0.6084], ["Au", "4e", 0.5, 0.1736, 0.0661], ["Tl", "2b", 0.5, 0, 0.3356]], "relaxed_in": "r²SCAN", "starting_structure": "a guess, made by putting other elements into another crystal's structure, and relaxing or resizing it with learned potentials"}, "values": {"formation_energy_with_its_atom_put_in_its_element_eV": 2.05, "the_same_with_no_atom_moved_eV": 2.18, "element_as": "fcc Au (space group Fm-3m)", "change_of_net_moment_muB": null}, "ground_state": {"method": "r²SCAN", "program": "dft", "energy_above_hull_meV_per_atom": 0, "magnetic_order": "none"}, "notes_on_the_results": {"notes": ["Of the sites that DFT relaxed, the cheapest is Au1.", "Relaxing moves the nearest atoms: 4 Mg by 0.08 Å inwards; 2 Tl by 0.24 Å inwards on average; 1 La by 0.14 Å outwards.", "A learned potential (PET-OMat) gave DFT its first guesses, and found no other low minimum by pushing the atoms around this vacancy. Also relaxed: Au2, 0.20 eV higher (its largest move is Mg's 0.12 Å). That comparison is only on the relaxation's coarser k-points."]}, "run_times": {"this_property": ["The learned potential PET-OMat, relaxations of a supercell with a vacancy (53 atoms, 2 defect positions): 29 s on 16 vCPUs (AMD EPYC).", "r²SCAN relaxation in a fixed cell, 3 runs (12 k-points): from 51 s (54 atoms, 4 steps) to 81 s (53 atoms, 4 steps) on 16 vCPUs (Intel Xeon), summing to 3.5 min.", "r²SCAN single point, 4 runs: from 29 s (53 atoms, 12 k-points) to 4.3 min (53 atoms, 100 k-points) on 16 vCPUs (Intel Xeon), summing to 6.0 min.", "r²SCAN single point (9 atoms, 72 k-points): 18 s on 4 vCPUs (Intel Xeon).", "Together these used 2.7 vCPU-hours.", "Its runs, timed or not, include those on the perfect crystal, but not any shared ones behind its element's energy."]}}